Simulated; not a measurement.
{"formula": "LaNpN3", "space_group": "Pnma", "property": "band gap", "method": {"name": "HSE06, without phonons or spin–orbit coupling", "program": "dft", "known_error": "We have no test on such magnets, and in our tests on four magnetic dioxides of actinides HSE06 missed the measured gap by 0.3 eV on average."}, "notes": ["Spin–orbit coupling, which is left out, splits a partly filled f shell, and may change this gap markedly.", "The remaining notes are on the crystal's structure and ground state.", "A partly filled 5f shell has several states in r²SCAN, and a calculation can end in one that is up to 0.1 eV per atom above the lowest, with another gap and another ranking of the magnetic orders.", "The ground state's moments on neptunium are the spins alone, without the orbital moments that spin–orbit coupling brings. The real moments on neptunium, and their order, may be quite different, or they may vanish.", "r²SCAN puts the filled 5f levels of neptunium too high and the empty ones too low, so the real gap may be much wider than r²SCAN's.", "r²SCAN can choose the wrong magnetic order, or give one to a crystal that really has none."], "values": {"band_gap_eV": 2.08, "gap_type": "direct", "valence_top_at": "Γ", "conduction_bottom_at": "Γ", "least_direct_gap_eV": 2.08, "band_gap_with_spin_orbit_eV": null}, "structure": {"cell": {"a": 6.004, "b": 8.417, "c": 5.904}, "sites": [["La", "4c", 0.0397, 0.25, 0.4936], ["Np", "4a", 0, 0, 0], ["N", "4c", 0.478, 0.25, 0.5899], ["N", "8d", 0.1975, 0.5453, 0.7269]], "relaxed_in": "r²SCAN", "starting_structure": "a guess, made by putting other elements into another crystal's structure, and relaxing or resizing it with learned potentials"}, "ground_state": {"method": "r²SCAN", "program": "dft", "energy_above_hull_meV_per_atom": 0, "band_gap_eV": 1.27, "band_gap_with_spin_orbit_eV": 0.56, "magnetic_order": "antiferromagnetic"}, "notes_on_the_results": {"notes": ["HSE06 with spin–orbit coupling isn't set up here for magnets. The change that the coupling makes in r²SCAN would leave a gap of 1.38 eV, but what it does to this partly filled shell there needn't hold in HSE06."]}, "run_times": {"this_property": ["HSE06 single point with band energies, 2 runs (20 atoms, 24 k-points, bands at 4 k-points, spin-polarised): 8.8 to 12 min each on 16 vCPUs (Intel Xeon).", "PBEsol+U single point, 2 runs (20 atoms, 8 k-points, spin-polarised): 29 to 57 s each on 4 vCPUs (Intel Xeon).", "PBEsol+U search for the lowest filling of the orbitals (20 atoms, 8 k-points, spin-polarised, light settings): 48 s on 4 vCPUs (Intel Xeon).", "Together these used 5.7 vCPU-hours."]}}